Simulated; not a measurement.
{"formula": "VO", "space_group": "Pmmn", "property": "sound speeds, the Debye temperature, and rough estimates of the thermal conductivity", "method": {"name": "Christoffel's equation for sound, starting from the crystal as relaxed in BLYP", "program": "dft", "in_general": "The elastic constants, from strained cells in the ground state's own method, give the speeds and the Debye temperature. Cahill's model gives the conductivity of a glass, and Slack's formula a rough one for the crystal, with no scattering calculated and the anharmonicity guessed from Poisson's ratio. In our test on 51 measured crystals, with r²SCAN's elastic constants, Slack's was typically off by a factor of 2.6, either way. The ground state's own program gives the stresses. Our own scripts fit the elastic constants to them, and apply the published formulas.", "caveats": ["Real VO has many of both its V and its O sites empty. This is the ideal structure, with none empty."]}, "values": {"longitudinal_sound_speed_of_a_polycrystal_in_km/s": null, "shear_sound_speed_of_a_polycrystal_in_km/s": null, "Debye_mean_of_the_sound_speeds_in_km/s": null, "highest_sound_speed_in_any_direction_in_km/s": null, "lowest_sound_speed_in_any_direction_in_km/s": null, "acoustic_impedance_of_a_polycrystal_in_MRayl": null, "Debye_temperature_from_the_elastic_constants_in_K": null, "least_lattice_thermal_conductivity_at_300_K_by_Cahill's_model_in_W/(m_K)": null, "lattice_thermal_conductivity_at_300_K_by_Slack's_formula_in_W/(m_K)": null}, "structure": {"origin_choice": 2, "cell": {"a": 3.213, "b": 4.257, "c": 2.925}, "sites": [["V", "2a", 0.25, 0.25, 0.1916], ["O", "2b", 0.25, 0.75, 0.2968]], "relaxed_in": "BLYP", "starting_structure": "a calculated one from the Materials Project"}, "notes_on_the_results": {"notes": ["Sound, from the elastic constants by the DFT code's BLYP: there are no speeds to give.", "Elastic constants in GPa (atoms relaxed under strains of about 1%, x along a and y in the plane of a and b): C₁₁ = 340, C₁₂ = 35.8, C₁₃ = 170, C₂₂ = 354, C₂₃ = 73.6, C₃₃ = 231, C₄₄ = −12.4, C₅₅ = 161, C₆₆ = 21.2.", "The crystal is mechanically unstable, and has no moduli: the strain ε₄ lowers its energy."]}, "run_times": {"this_calculation": ["BLYP relaxation in a fixed cell for the elastic constants, 7 runs (8 atoms, 630 k-points, spin-polarised): from 7 s (1 step) to 46 s (3 steps) on 16 vCPUs, summing to 3.5 min."]}}